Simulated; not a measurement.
{"formula": "InSb", "space_group": "F-43m", "property": "the gap and the moments in a hybrid functional", "method": {"name": "a hybrid functional, starting from the crystal as relaxed in r²SCAN+rVV10", "program": "dft", "settings": {"hybrid": "r2SCAN0"}, "run_in": "r²SCAN0", "as_run": ["The DFT code calculated the crystal as relaxed in r²SCAN+rVV10, with no atom moved, in r²SCAN0, which has 25% exact exchange at every range, with the rest of exchange and correlation from r²SCAN."], "in_general": "Bands and any moments are made self-consistent in the hybrid from the ground state's magnetic order, with atoms held and without spin–orbit coupling. The less a crystal screens, the more exact exchange it needs. In our tests against 125 nonmagnetic solids' measured gaps, HSE06 was mostly nearer where PBE0 gave under 5 eV, which averaged 0.5 too wide. PBE0 was nearer above. Beyond 6.5 eV both fell short. The DFT code gives the levels and the moments, and our own scripts find the band edges among them."}, "notes": ["The DFT code calculated the crystal as relaxed in r²SCAN+rVV10, with no atom moved, in r²SCAN0, which has 25% exact exchange at every range, with the rest of exchange and correlation from r²SCAN."], "values": {"band_gap_by_r²SCAN0_in_eV": 1.13}, "structure": {"cell": {"a": 6.522}, "sites": [["In", "4a", 0, 0, 0], ["Sb", "4c", 0.25, 0.25, 0.25]], "relaxed_in": "r²SCAN+rVV10", "starting_structure": "a measured one from the Crystallography Open Database"}, "notes_on_the_results": {"notes": ["Band gap (r²SCAN0): 1.13 eV, direct, at Γ. r²SCAN+rVV10's own gap is 0.11 eV, and direct."]}, "run_times": {"this_calculation": ["r²SCAN0 single point (2 atoms, 6×6×6 k-mesh): 6 s on 16 vCPUs (Intel Xeon).", "r²SCAN0 single point with band energies (2 atoms, 6×6×6 k-mesh, bands at 2 k-points): 29 s on 16 vCPUs (Intel Xeon).", "Together these used 9.3 vCPU-minutes."]}}